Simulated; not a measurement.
{"property": "capture of carriers at a defect's level", "host": "rutile GeO₂", "formula": "GeO2", "space_group": "P4_2/mnm", "defect": "Co on a site of Ge", "symbol": "Co_Ge", "level": "(0/-1)", "series": ["Capture at the levels of Co_Ge in rutile GeO₂", "Capture at the (0/-1) level of Co_Ge in rutile GeO₂, alone and with a neighbouring defect", "Capture at the (0/-1) level of defects on a site of Ge in rutile GeO₂", "Capture at the (0/-1) level of Co on a cation's site, in several hosts"], "method": "Every value is calculated by DFT, and not measured, in our plane-wave PAW DFT code. Each is under its method's name: the screened hybrid HSE06; DD-r²SCAN, which is r²SCAN with a share of 1/ε∞ = 0.249 of unscreened exact exchange; the middle-range hybrid HISS; or plain r²SCAN, whose gap is too narrow. The cell has 144 sites, on r²SCAN's lattice, with one mean-value k-point and smooth cutoffs centred on 510 eV (HSE06 and HISS) and 540 eV (DD-r²SCAN and r²SCAN). Each charge's start came from a search of many sites, shapes and spins in r²SCAN and HSE06. HSE06 relaxed those starts. To find two states that a downhill path joins, one charge's structure is then given the other charge and relaxed. Each method relaxed both states at those spins, and followed each along the line through the minima, with closed shells kept unpolarised. Lower electronic states were searched for at both minima's structures, and not at the other points. The points take a looser SCF tolerance than the default, which moved a test's energy by under 0.2 meV. Where the carrier leaves its orbital on the defect, the difference of the two curves is extended as a straight line. Levels have Kumagai and Oba's correction (Phys. Rev. B 89, 195205), and count from that method's own band edges. The ions beyond the cell are added, as a second vibration that a point charge displaces, to the relaxation energies, Huang–Rhys factors, light, barriers and cross-sections. Cross-sections follow Alkauskas, Yan and Van de Walle (Phys. Rev. B 90, 075202), on each method's anharmonic curves. All take HSE06's electron–phonon coupling with the bands within 26 meV of the edge, uncorrected for the cell's charge, and a point charge's Sommerfeld factor at HSE06's harmonic mean mass. That analysis is by our own code. There is no spin–orbit coupling, dispersion term, vibrational entropy or narrowing of the gap by vibrations.", "lab_check": {"result": "This kind missed most of the marks that were set before it was compared with measurements. Only its levels passed. The figures are HSE06's, mostly for Si, Ge and GaN, and no gate oxide or silicon nitride was checked.", "levels": "Passed in HSE06 and DD-r²SCAN, and missed in the other two. 55 of 57 were found, and missed by 0.13 eV on average (10% of the gap), and by up to 0.67. DD-r²SCAN's missed by 0.13, HISS's by 0.18 and r²SCAN's by 0.28. Differences within a host missed by 0.14 eV, which is 90% of their mean size, though those over 0.2 eV had the right sign in 93% of pairs. The only three in oxides (Ga₂O₃ and ZnO) were all about 0.4 eV too shallow (34 to 71% of their depth). HSE06's gaps of GaN and AlN are 8% too narrow, and the other hybrids' 5 to 16% too wide. Oxides' gaps may be further off.", "relaxation_energies": "Missed. 20 were too large by 0.17 eV on average (53% of the measured mean), as an offset and not a factor, and the other hybrids' were larger still. In GaN about 0.07 eV of that comes from how the measured ones are defined. Changes within a host were good to 28%, and those over 0.1 eV had the right sign in 96% of pairs. Ten phonon energies were 37% too low, largely as they leave out the ions beyond the cell.", "light": "Missed. All 16 energies were too low, by 0.45 eV on average (17%; DD-r²SCAN's missed by 12% and HISS's by 11%) and by up to 1.3 in ZnO, though changes over 0.2 eV within a host all had the right sign. Ten widths in GaN were within 11% on average, but their order was unreliable.", "cross_sections": "Missed badly. 30 of 44 got a value. The 16 that release under three times their relaxation energy were off by a median factor of 10, and by up to 10⁵. The other 14 were off by a median factor of about 6,000, and by up to 10¹⁰ or more, nearly all too low, as were all 7 at attractive centres.", "barriers": "Missed. The cross-sections' own had a value for only 11, which missed by 0.02 eV on average, or as much as their size. Of the 16 classical barriers on the curves, 8 were under 0.1 eV, and the rest were 0.12 to 2.3 eV. So a high barrier or a small cross-section here doesn't show that the real capture is slow."}, "known_error": "A random sample, of 69 levels of 25 defects, was repeated in HSE06 in a cell about twice as large, at one k-point. In gaps over 2 eV the levels moved by 0.3% of the gap on average, the relaxation energies by 1.5% of their mean and the barriers by 5% of theirs. In narrower gaps those were 1.3%, 7% and 27%, the last mostly in a few cases. Cross-sections typically moved under twofold, but at worst by over 10⁵ (in Ge). By the later, fuller set of those repeats, about one in nine distances between the minima, and one in seven Huang–Rhys factors, moved by 10% or more. Searching 26 crossings in all coordinates changed their barriers by about 20% of their mean, and lowered 5 by over 0.1 eV. In a small cell, VASP's HSE06 repeated 172 sums of the two relaxation energies to 0.3% of their mean in the wider gaps, and to 0.5% in the narrower. In one more it ended in another electronic state, and was 55% higher. A barrier that rests on an extended curve is rough. Searching 47 defects again, with three times the random moves, found a state that was over 0.1 eV lower at 5 of their 154 stable charges (3%), all in oxides.", "definitions": "Q is the mass-weighted distance along the straight line from the higher charge's minimum (x = 0) to the lower's (x = 1). A charge's relaxation energy is its energy at the other's structure above its own minimum. Its phonon energy is from the cell's curvature along Q about that minimum, and its Huang–Rhys factor counts the phonons in its relaxation. A barrier on the curves is the least classical energy at which the two states meet, with the carrier at its band's edge. Tunnelling or a crossing off the line can make a real activation energy far lower, and a repulsive centre's field adds to it. Marcus's is (released − λ)²/4λ, for the mean relaxation energy λ, where the two are within twofold. A capture is inverted if it releases more than the final charge's relaxation energy. Light's energies are vertical ones, between the level and that band's edge. They're given where they lie in the gap and both charges keep the carrier on the defect, and don't show that it glows. A width is at half height, for a Gaussian. It takes one vibration along the line for all those in the cell, and so is narrower than they would give wherever soft and stiff ones both take part. A cross-section is for direct capture by many phonons alone, into one final structure, and is the coefficient over √(3kT/m), with the density-of-states mass. It leaves out capture through excited or hydrogen-like states, other vibrations, Auger capture and light, so a real one can be far larger. The carrier is taken to be in its band, though many oxides trap holes by themselves. A host's atom between the sites, with an empty site beside it, has sometimes just swung aside by about 1 Å, with its bonds whole. A small v is a vacancy.", "notes_with_values_in_HSE06_unless_they_name_another_method": ["Some of these results are doubtful; see the notes after them."], "band_gap_eV": {"HSE06": 3.77, "DD-r²SCAN": 5.0, "HISS": 5.04, "r²SCAN": 2.5}, "level_above_valence_band_eV": {"HSE06": 1.15, "DD-r²SCAN": 1.54, "HISS": 1.35, "r²SCAN": 0.83}, "distance_between_the_minima_u½Å": {"HSE06": 0.86, "DD-r²SCAN": 0.88, "HISS": 0.9, "r²SCAN": 0.8}, "longest_move_of_an_atom_Å": {"HSE06": 0.05, "DD-r²SCAN": 0.05, "HISS": 0.06, "r²SCAN": 0.04}, "part_of_each_relaxation_energy_from_ions_beyond_the_cell_eV": 0.32, "states": [{"charge": 0, "net_spin_μB": 1, "structure_in_HSE06": "One Co lies on a 6-fold site of Ge, with 6 O at 1.86 to 1.87 Å.", "relaxation_energy_eV": {"HSE06": 0.71, "DD-r²SCAN": 0.73, "HISS": 0.76, "r²SCAN": 0.63}, "phonon_energy_meV": {"HSE06": 66, "DD-r²SCAN": 65, "HISS": 67, "r²SCAN": 63}, "Huang_Rhys_factor": {"HSE06": 9.4, "DD-r²SCAN": 9.7, "HISS": 10.0, "r²SCAN": 8.4}}, {"charge": -1, "net_spin_μB": 0, "structure_in_HSE06": "One Co lies on a 6-fold site of Ge, with 6 O at 1.89 to 1.92 Å.", "relaxation_energy_eV": {"HSE06": 0.72, "DD-r²SCAN": 0.75, "HISS": 0.79, "r²SCAN": 0.65}, "phonon_energy_meV": {"HSE06": 68, "DD-r²SCAN": 68, "HISS": 70, "r²SCAN": 66}, "Huang_Rhys_factor": {"HSE06": 9.4, "DD-r²SCAN": 9.8, "HISS": 10.0, "r²SCAN": 8.5}}], "electron_capture": {"reaction": "Co_Ge(0) + e⁻ → Co_Ge(-1)", "centre": "neutral", "energy_released_eV": {"HSE06": 2.62, "DD-r²SCAN": 3.46, "HISS": 3.69, "r²SCAN": 1.68}, "barrier_on_the_curves_eV": {"HISS": "over 2.5"}, "Marcus's_barrier_eV": {"HSE06": 1.27, "DD-r²SCAN": "over 2.5", "HISS": "over 2.5", "r²SCAN": 0.42}, "emitted_light_eV": {"HSE06": 1.89, "DD-r²SCAN": 2.71, "HISS": 2.9, "r²SCAN": 1.03}, "its_width_at_0_K_eV": {"HSE06": 0.56, "DD-r²SCAN": 0.57, "HISS": 0.59, "r²SCAN": 0.53}, "absorbed_light_that_frees_the_carrier_eV": {"HSE06": 3.32, "DD-r²SCAN": 4.19, "HISS": 4.45, "r²SCAN": 2.31}, "doubts_on_the_cross_section": "In HSE06 the capture releases over three times its relaxation energy, where one vibration gives far too little, and other routes usually take over. The coupling along the line is very weak, as it is where symmetry forbids it, so other vibrations, or a band just past the edge, may carry the capture.", "direct_multiphonon_cross_section_at_300_K_cm²": {"HSE06": "under 1e-24", "DD-r²SCAN": "under 1e-24", "HISS": "under 1e-24", "r²SCAN": "under 1e-24"}, "in_HSE06": {"coupling_eV_per_u½Å": 0.0, "coupling_taken_at": "Co_Ge(-1)", "Sommerfeld_factor_at_300_K": 1.0}}, "hole_capture": {"reaction": "Co_Ge(-1) + h⁺ → Co_Ge(0)", "centre": "attractive", "energy_released_eV": {"HSE06": 1.15, "DD-r²SCAN": 1.54, "HISS": 1.35, "r²SCAN": 0.83}, "barrier_rests_on_an_extended_curve_in": "r²SCAN", "barrier_on_the_curves_eV": {"HSE06": 0.07, "r²SCAN": 0.02}, "Marcus's_barrier_eV": {"HSE06": 0.07, "DD-r²SCAN": 0.22, "HISS": 0.11, "r²SCAN": 0.01}, "emitted_light_eV": {"HSE06": 0.45, "DD-r²SCAN": 0.81, "HISS": 0.59, "r²SCAN": 0.19}, "its_width_at_0_K_eV": {"DD-r²SCAN": 0.55}, "absorbed_light_that_frees_the_carrier_eV": {"HSE06": 1.88, "DD-r²SCAN": 2.29, "HISS": 2.14, "r²SCAN": 1.48}, "doubts_on_the_cross_section": "With the coupling at Co_Ge(-1) instead, HSE06 gives 3.7e-20 cm². An attractive centre often captures much faster through its hydrogen-like states.", "direct_multiphonon_cross_section_at_300_K_cm²": {"HSE06": 6.9e-15, "DD-r²SCAN": 5.2e-16, "HISS": 3.5e-15, "r²SCAN": 1.7e-14}, "its_range_among_the_hybrids_in_decades": 1.1, "in_HSE06": {"coupling_eV_per_u½Å": 0.033, "coupling_taken_at": "Co_Ge(0)", "Sommerfeld_factor_at_300_K": 14.0, "coefficient_at_300_K_cm³_per_s": 7.1e-08, "cross_section_cm²": {"150 K": 1.2e-14, "450 K": 5.4e-15}, "its_activation_energy_near_300_K_eV": -0.02}}, "agreement_between_methods": {"the_level_lies": {"in the gap's lower half": "HSE06, DD-r²SCAN, HISS and r²SCAN"}, "the_lower_barrier_on_the_curves_is": {"the hole's": "HSE06, DD-r²SCAN, HISS and r²SCAN"}, "the_electron's_capture_is": {"inverted": "HSE06, DD-r²SCAN, HISS and r²SCAN"}, "the_hole's_capture_is": {"inverted": "HSE06, DD-r²SCAN, HISS and r²SCAN"}, "range_of_λ_among_the_hybrids_as_percent_of_its_mean": 8}, "atoms_in_HSE06": {"orbital_that_takes_the_carrier": "By Löwdin's projections at x = 0.5 and one k-point, which can make like atoms differ, it has 79% on Co1 (mostly d), and 0% on the half of the atoms that is furthest from the defect.", "bonds_and_near_distances_that_change_most_Å_from_0_to_-1": ["O5–Co1 1.866 → 1.917", "O6–Co1 1.866 → 1.917", "Ge4–O1 1.916 → 1.866", "Ge3–O2 1.916 → 1.866", "Ge1–O3 1.915 → 1.866", "Ge2–O4 1.915 → 1.866"], "columns": "atom | place at x = 0, in Å from the defect's middle | move to x = 1, in Å | moments at x = 0 and 1, in μB | Bader charges likewise", "nearest_atoms": ["Co1 | 0.00 0.00 0.00 | 0.00 0.00 0.00 | 0.97 0.00 | 1.80 1.62", "O1 | -0.84 -0.84 -1.43 | -0.01 -0.01 -0.02 | -0.01 0.00 | -1.18 -1.25", "O2 | 0.84 0.84 1.43 | 0.01 0.01 0.02 | -0.01 0.00 | -1.18 -1.25", "O3 | 0.84 0.84 -1.43 | 0.01 0.01 -0.02 | -0.01 0.00 | -1.18 -1.25", "O4 | -0.84 -0.84 1.43 | -0.01 -0.01 0.02 | -0.01 0.00 | -1.18 -1.25", "O5 | -1.32 1.32 0.00 | -0.04 0.04 0.00 | 0.03 0.00 | -1.18 -1.24", "O6 | 1.32 -1.32 0.00 | 0.04 -0.04 0.00 | 0.03 0.00 | -1.18 -1.24", "Ge1 | 2.20 2.20 -1.43 | -0.02 -0.02 0.00 | 0.00 0.00 | 2.63 2.63", "Ge2 | -2.20 -2.20 1.43 | 0.02 0.02 0.00 | 0.00 0.00 | 2.63 2.63", "Ge3 | 2.20 2.20 1.43 | -0.02 -0.02 0.00 | 0.00 0.00 | 2.63 2.63", "Ge4 | -2.20 -2.20 -1.43 | 0.02 0.02 0.00 | 0.00 0.00 | 2.63 2.63", "O7 | 3.04 -3.04 0.00 | 0.02 -0.02 0.00 | 0.00 0.00 | -1.31 -1.32"]}, "curves_in_HSE06": {"columns": "x | Q in u½Å | the cell's energy in eV above its own minimum, of Co_Ge(0) | of Co_Ge(-1). Brackets mark a point that the curve leaves out, as one charge's electrons are changing their state there or before it, and a dash one that wasn't obtained.", "points": ["-2.63 | -2.26 | 2.601 | 5.111", "-1.93 | -1.65 | 1.400 | 3.351", "-1.26 | -1.08 | 0.599 | 2.012", "-0.61 | -0.52 | 0.139 | 1.026", "0.00 | 0.00 | 0.000 | 0.401", "0.25 | 0.21 | 0.024 | 0.226", "0.50 | 0.43 | 0.095 | 0.101", "0.75 | 0.64 | 0.215 | 0.025", "1.00 | 0.86 | 0.382 | 0.000", "1.59 | 1.36 | 0.967 | 0.143", "2.20 | 1.89 | 1.865 | 0.605", "2.82 | 2.42 | (2.579) | 1.406", "3.46 | 2.97 | (3.615) | 2.608"]}, "host_crystal": {"primitive_cell_Å": ["0.0000 0.0000 2.8701", "4.4116 0.0000 0.0000", "0.0000 4.4116 0.0000"], "supercell_matrix": [[3, 0, 2], [-3, 2, 0], [-3, 0, 2]], "nearest_image_Å": 12.3, "means_over_directions_in_r²SCAN": {"optical_permittivity": 4.02, "static_permittivity": 13.1, "mean_longitudinal_optical_phonon_meV": 91}, "masses_of_one_band_and_valley_in_HSE06": {"electron": {"density_of_states": 0.27, "harmonic_mean": 0.27}, "hole": {"density_of_states": 1.3, "harmonic_mean": 1.3}}}, "notes_on_the_results": {"notes_with_values_in_HSE06_unless_they_name_another_method": ["At its own structure Co_Ge(-1) has a lower electronic state than the one whose values are given: by 0.15 eV in DD-r²SCAN (net spin 0 μB) and 0.05 eV in r²SCAN (net spin 0 μB).", "At the other charge's structure Co_Ge(-1) has a lower electronic state than the one whose values are given: by 0.08 eV in DD-r²SCAN (net spin 0 μB)."]}, "run_times": ["HSE06 relaxation and search for lower electronic states in our DFT code, 3 runs (144 atoms): 32 to 77 s each on one H100.", "HSE06 in our DFT code: both charges' relaxations, the points of both curves, and the searches for lower electronic states (144 atoms): 230 s on one H100.", "HSE06 relaxation of the perfect supercell, and band edges in the primitive cell, in our DFT code (144 atoms): 15 s on one H100.", "HSE06 electron–phonon couplings with the band edges in our DFT code (144 atoms): 109 s on one H100.", "DD-r²SCAN in our DFT code: both charges' relaxations, the points of both curves, and the searches for lower electronic states (144 atoms): 594 s on one H100.", "DD-r²SCAN relaxation of the perfect supercell, and band edges in the primitive cell, in our DFT code (144 atoms): 16 s on one H100.", "HISS in our DFT code: both charges' relaxations, the points of both curves, and the searches for lower electronic states (144 atoms): 272 s on one H100.", "HISS relaxation of the perfect supercell, and band edges in the primitive cell, in our DFT code (144 atoms): 26 s on one H100.", "r²SCAN in our DFT code: both charges' relaxations, the points of both curves, and the searches for lower electronic states (144 atoms): 2,332 s on 32 vCPUs (AMD EPYC 9755).", "r²SCAN relaxation of the perfect supercell, and band edges in the primitive cell, in our DFT code (144 atoms): 33 s on 32 vCPUs (Intel Xeon)."]}